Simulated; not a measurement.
{"formula": "NbMnIr6", "space_group": "P-6m2", "property": "electric field gradients and quadrupole couplings", "method": {"name": "r²SCAN", "program": "dft", "known_error": "These runs use the DFT code's usual PAW data, as the ground state did."}, "notes": ["The gradients are for atoms at rest. Vzz is the tensor's principal value of largest size. A coupling is the size of eQVzz/h, for the isotope's tabulated quadrupole moment Q (Stone, IAEA, INDC(NDS)-0833, 2021). A site's number counts its element's sites in the structure's order.", "Spin–orbit coupling is left out, which can move the gradients at and beside Ir. In our tests it moved some heavy elements' by next to nothing, and Bi's in Bi₂Se₃ by over half.", "The remaining notes are on the crystal's structure and ground state.", "r²SCAN can give a metal moments that are too large, or that the real one lacks, and can choose the wrong order."], "caution": "Some of these results are doubtful; see the notes after them.", "values": {"sites": {"Nb": {"Vzz_1e21_V_per_m2": -2.77, "asymmetry": 0.05, "isotope": "93Nb", "quadrupole_coupling_size_MHz": 21.4, "highest_NQR_line_MHz": 3.57}, "Mn": {"Vzz_1e21_V_per_m2": 0.95, "asymmetry": 0.26, "isotope": "55Mn", "quadrupole_coupling_size_MHz": 7.58, "highest_NQR_line_MHz": 2.24}, "Ir1": {"Vzz_1e21_V_per_m2": -1.85, "asymmetry": 0.76, "Vzz_axis": "at right angles to c", "isotope": "191Ir", "quadrupole_coupling_size_MHz": 36.5, "highest_NQR_line_MHz": 20.0}, "Ir2": {"Vzz_1e21_V_per_m2": 7.28, "asymmetry": 0.87, "isotope": "191Ir", "quadrupole_coupling_size_MHz": 144, "highest_NQR_line_MHz": 80.3}}}, "structure": {"cell": {"a": 5.508, "c": 4.398}, "sites": [["Nb", "1a", 0, 0, 0], ["Mn", "1d", "1/3", "2/3", 0.5], ["Ir", "3j", 0.4978, 0.5022, 0], ["Ir", "3k", 0.8297, 0.1703, 0.5]], "relaxed_in": "r²SCAN", "starting_structure": "a calculated one from the Open Quantum Materials Database"}, "ground_state": {"method": "r²SCAN", "program": "dft", "energy_above_hull_meV_per_atom": 47, "magnetic_order": "antiferromagnetic"}, "notes_on_the_results": {"notes": ["At Ir1, a coarser mesh of k-points changes the gradient by 15%.", "By Löwdin's projections in the DFT code, Ir1's d orbitals hold 7.91 electrons, and dxy + dx²−y² − (dxz + dyz)/2 − dz² is −0.02, with z along the axis of Vzz; Ir2's d orbitals hold 7.90 electrons, and dxy + dx²−y² − (dxz + dyz)/2 − dz² is −0.06, with z along the axis of Vzz. These counts move charge from anions to cations, so they compare only between sites with like neighbours, and to about 0.03 electron. A positive imbalance makes Vzz more positive, but uneven p orbitals, which aren't counted, often outweigh it.", "The gradient at Ir1 and Ir2 is less sure than the known error says.", "At Nb and Mn, a coarser mesh of k-points may change the gradient by up to a quarter, or by 0.04 × 10²¹ V/m² where it is small.", "The gradients are those of the magnetic state, whose order, uneven filling of the orbitals or slight distortion can give a site a gradient or an asymmetry that the structure's symmetry forbids. Where it makes a site's atoms differ, the largest is given. Vzz runs from −1.85 to +1.55 at Ir1 and from −6.11 to +7.28 at Ir2. An NQR line leaves out the hyperfine field of that order, which would split it.", "Where the asymmetry is near 1, Vzz's sign and axis say little.", "The remaining notes are on the crystal's structure and ground state.", "A non-collinear magnetic order, of which none was calculated, is likely to be lower."]}, "run_times": {"this_property": ["r²SCAN single point with electric field gradients (16 atoms, 800 k-points, spin-polarised): 1.8 min on 16 vCPUs (Intel Xeon).", "r²SCAN single point with electric field gradients on a coarser k-mesh as a check (16 atoms, 378 k-points, spin-polarised): 39 s on 16 vCPUs (Intel Xeon).", "r²SCAN single point (16 atoms, 378 k-points, spin-polarised): 1.9 min on 16 vCPUs (AMD EPYC).", "Together these used 70 vCPU-minutes."]}}